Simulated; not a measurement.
{"formula": "Y3In", "space_group": "Pm-3m", "property": "electric field gradients and quadrupole couplings", "method": {"name": "r²SCAN", "program": "dft", "known_error": "In our tests on 74 crystals, none a known magnet or with a U, 83 quadrupole couplings lay typically 10% from the measured ones, but small ones can be far off, and in four salts with nearly degenerate d orbitals Fe's Mössbauer splittings were mostly 1.6 to 3 times too large."}, "notes": ["The gradients are for atoms at rest. Vzz is the tensor's principal value of largest size.", "Spin–orbit coupling is left out, which can move the gradients at and beside In. In our tests it moved some heavy elements' by next to nothing, and Bi's in Bi₂Se₃ by over half.", "The gradients are those of the magnetic state, whose order, uneven filling of the orbitals or slight distortion can give a site a gradient or an asymmetry that the structure's symmetry forbids. Where it makes a site's atoms differ, the largest is given.", "The remaining notes are on the crystal's structure and ground state.", "r²SCAN can give a metal moments that are too large, or that the real one lacks, and can choose the wrong order."], "caution": "The crystal's structure or ground state is in some doubt; see the notes after the results.", "values": {"sites": {"Y": {"Vzz_1e21_V_per_m2": 0.69, "asymmetry": 0.0, "Vzz_axis": "along ⟨100⟩"}, "In": {"Vzz_1e21_V_per_m2": 0.0}}}, "structure": {"cell": {"a": 4.876}, "sites": [["Y", "3c", 0, 0.5, 0.5], ["In", "1a", 0, 0, 0]], "relaxed_in": "r²SCAN", "starting_structure": "a calculated one from the Alexandria database"}, "ground_state": {"method": "r²SCAN", "program": "dft", "energy_above_hull_meV_per_atom": 30, "magnetic_order": "ferromagnetic"}, "notes_on_the_results": {"notes": ["Among the atoms of Y, Vzz lies along 3 different directions.", "The remaining notes are on the crystal's structure and ground state.", "Another structure of this formula, one from the Materials Project in space group P6_3/mmc, lies 9 meV per atom below the crystal."]}, "run_times": {"this_property": ["r²SCAN single point with electric field gradients (4 atoms, 8,192 k-points, spin-polarised): 30 s on 16 vCPUs (Intel Xeon).", "r²SCAN single point with electric field gradients (4 atoms, 3,456 k-points, spin-polarised): 32 s on 4 vCPUs (AMD EPYC).", "Together these used 10 vCPU-minutes."]}}